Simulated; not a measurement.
{"formula": "VMnFe2", "space_group": "P4/mmm", "property": "optical response and colour of a metal", "method": {"name": "r²SCAN", "program": "dft", "known_error": "In our tests on 21 metals, its reflectance near 633 nm missed the measured one by 4 percentage points in the median, but by 19 to 28 in copper, TiN and AuAl₂, and in an earlier test by 38 in VN."}, "notes": ["The spectrum is that of independent particles, without local fields or spin–orbit coupling. The free electrons' damping isn't calculated, but taken as 0.1 eV. The transitions between bands are smeared by 0.1 eV, and their lifetimes, which would smooth peaks and dips, are left out.", "A reflectance is a flat surface's at normal incidence, and the colour is that of its mirror reflection in daylight. They and ε are means over polarisations. The film is free-standing and has that mean ε, and the sunlight is AM1.5G. The sphere is far smaller than the wavelength, and a value for a range is a mean over photon energy. The dip is the lowest clear local minimum from 390 to 750 nm, and its place is only rough.", "These are the figures of the magnetic order that is given, and can change much with that order. The plasma energy and colour can be far off if the moments are false.", "The lowest plasmon is taken as the first energy at which ε₁ rises through zero with an ε₂ under 2, or under 5 if that zero is sharp. The strongest peak of energy loss can lie far higher. Over 8 eV ε₁ often grazes zero, so the plasmon can be many eV wide, and another zero could have counted. Its energy hasn't been tested against measurement.", "The remaining notes are on the crystal's structure and ground state.", "r²SCAN puts the magnetic metals Cr, Fe and Co too low in energy beside many of their compounds, so one that has been made can seem unstable, most of all where that element is among its competing phases.", "r²SCAN can give a metal moments that are too large, or that the real one lacks, and can choose the wrong order."], "structure": {"cell": {"a": 4.018, "c": 3.026}, "sites": [["V", "1a", 0, 0, 0], ["Mn", "1c", 0.5, 0.5, 0], ["Fe", "2e", 0, 0.5, 0.5]], "relaxed_in": "r²SCAN", "starting_structure": "a calculated one from the Alexandria database"}, "values": {"unscreened_plasma_energy_of_free_electrons_eV": 4.33, "least_unscreened_plasma_energy_over_polarisations_eV": 4.24, "polarisation_of_plasmon_and_onset": "none, as they are those of the mean ε", "lowest_plasmon_eV": 12.83, "interband_onset_eV": null, "reflectance_percent": {"450 nm": 56, "550 nm": 60, "633 nm": 56, "650 nm": 55}, "permittivity_at_633_nm": {"ε1": 6.0, "ε2": 28}, "dip_in_reflectance": {"wavelength_nm": 670, "reflectance_percent": 55}, "interband_ε2": {"0.5 eV": 40, "0.75 eV": 49, "1 eV": 60, "1.25 eV": 36, "1.5 eV": 28, "2 eV": 28, "3 eV": 20, "5 eV": 9.2}, "colour_CIELAB": {"L*": 81, "a*": -3, "b*": 2, "C*": 3}, "sunlight_absorbed_by_an_opaque_piece_percent": 39, "daylight_through_a_10_nm_film_percent": 15, "width_of_hyperbolic_range_eV": 0.0, "absorption_of_a_small_sphere_in_water_um2_per_um3": {"400 to 700 nm": 11, "700 to 1350 nm": 4.2}, "mean_interband_ε2_from_800_to_2500_nm": 44}, "ground_state": {"method": "r²SCAN", "program": "dft", "energy_above_hull_meV_per_atom": 107, "magnetic_order": "ferrimagnetic"}, "notes_on_the_results": {"notes": ["The free electrons' plasma energy is 4.33 eV (4.2 across c and 4.5 along c). The mean ε₁ first rises through zero at 0.60 eV, but with an ε₂ of 51 that is too damped to count as a plasmon. The lowest zero that is sharp, or has little loss, is the plasmon at 12.83 eV.", "Up to 8 eV, the mean ε₂ of the transitions between bands has a local peak of 60 at 1.0 eV. It is already over 1 at 0.3 eV, the lowest energy that is looked at, so no onset is given. A clear window, in which it stays under 1 just above the plasmon, is looked for only where the plasmon lies under 5 eV.", "The absorption of a small sphere of it in water has no strong, clear peak between 0.5 and 5 eV, but rises to 48 μm² per μm³ by 5 eV. The sphere's plasmon needs ε₁ near −3.5 and a small ε₂.", "From 0.86 eV to 1.01 eV, ε₁ is negative for one polarisation and positive for another, and that is the widest of several such stretches. But to count as hyperbolic it has to be larger in size than ε₂ in both, and no such range is 0.05 eV wide. Within that stretch it comes nearest at 0.96 eV, where ε is 11 + 68i across c and −2.5 + 50i along c."]}, "run_times": {"this_property": ["r²SCAN single point with independent-particle optics (4 atoms, 4,312 k-points, 2,156-point k-mesh for the optics, 72 bands, k·p interpolation between the k-points, spin-polarised): 3.0 min on 4 vCPUs (Intel Xeon)."]}}